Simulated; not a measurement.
{"formula": "Ca3Mo2Si4O14", "space_group": "C2/c", "property": "refractive index and optical absorption", "method": {"name": "r²SCAN+U by independent particles, moved to HSE06's gap, without excitons, local fields, phonons or spin–orbit coupling", "program": "dft", "known_error": "We have no test on magnets, and in our tests on 54 other crystals with direct gaps over 1.2 eV, it missed the refractive index measured below the gap by 3% on average."}, "notes": ["In a magnet one shift for all transitions is crude, and those within an ion's own shell, which colour many such crystals, are missing.", "The onsets share the error of HSE06's gap. In our one test on a magnet of a 4d or 5d metal HSE06's gap was about 2 eV wider than the measured one, and in 44 magnetic insulators of 3d metals it missed by 0.7 eV on average.", "The remaining notes are on the crystal's structure and ground state.", "The gap in r²SCAN+U may be too narrow, but a U on Mo or W can also open a gap in a crystal that is really a metal.", "r²SCAN+U can choose the wrong magnetic order, or give one to a crystal that really has none."], "caution": "Some of these results are doubtful; see the notes after them.", "values": {"refractive_index_at_long_wavelengths": 1.84, "electronic_permittivity": 3.39, "refractive_index_at_589_nm": 1.88, "refractive_index_at_589_nm_by_polarisation": {"nearly perpendicular to the bc plane": 1.84, "along b": 1.87, "at 10° from c": 1.92}, "birefringence_at_long_wavelengths": 0.068, "birefringence_at_589_nm": 0.082, "abbe_number": 33, "onset_of_direct_absorption_at_1_per_μm_eV": 3.94, "onset_above_band_gap_eV": 0.74, "onset_of_direct_absorption_at_10_per_μm_eV": 4.27, "direct_absorption_at_589_nm_per_μm": 0, "efficiency_of_an_ideal_solar_cell_0.5_μm_thick_by_direct_absorption_percent": 0.1}, "structure": {"cell": {"a": 17.311, "b": 7.633, "c": 10.168, "beta": 123.39}, "sites": [["Ca", "4e", 0, 0.3079, 0.25], ["Ca", "8f", 0.2046, 0.0345, 0.4659], ["Mo", "4a", 0, 0, 0], ["Mo", "4e", 0, 0.7946, 0.25], ["Si", "8f", 0.1297, 0.352, 0.653], ["Si", "8f", 0.1802, 0.2878, 0.1557], ["O", "8f", 0.0578, 0.424, 0.6921], ["O", "8f", 0.0734, 0.0007, 0.7406], ["O", "8f", 0.0908, 0.2069, 0.5143], ["O", "8f", 0.1004, 0.1743, 0.0078], ["O", "8f", 0.1714, 0.4913, 0.0946], ["O", "8f", 0.19, 0.285, 0.3205], ["O", "8f", 0.2229, 0.2839, 0.8239]], "relaxed_in": "r²SCAN+U (U = 2.7 eV on Mo)", "starting_structure": "a calculated one from the Materials Project"}, "ground_state": {"method": "r²SCAN+U", "program": "dft", "energy_above_hull_meV_per_atom": 71, "magnetic_order": "ferrimagnetic"}, "notes_on_the_results": {"notes": ["Every transition is moved up by 0.07 eV, which makes the least direct gap 3.20 eV, as in HSE06. That is also its band gap.", "The transition across r²SCAN+U's least direct gap, at Γ, is forbidden or nearly so: its Kane energy 2|p|²/m is under 0.01 eV. The first transition at that point whose mean Kane energy is 1 eV or more lies 1.82 eV higher.", "Direct absorption that is under 1 per μm, but can still matter in a thick piece, begins at the least direct gap of 3.20 eV.", "Some polarisation reaches 1 per μm at 3.93 eV, and at 4.22 eV all of them do, a spread of 0.29 eV. The first polarisation lies at 3° from b and the last at 45° from a, 90° apart. In between, the strongest absorption falls back to 1.8 per μm, at 4.13 eV.", "Up to 10 eV, the mean ε₂, smoothed by 0.1 eV, has peaks of 0.98 at 4.6 eV and 3.9 at 8.7 eV.", "Sunlight (AM1.5G) offers 1.1 mA/cm² above the band gap of 3.20 eV, of which a film 500 nm thick on a mirror, with no reflection at its front, absorbs 0.1. With only the radiative loss of a perfect absorber with that gap, a film's efficiency would be 0.1%.", "HSE06 can hold up moments and open a false gap in a compound of a 4d or 5d metal that is really a metal, as many ruthenates and molybdates are.", "The remaining notes are on the crystal's structure and ground state.", "Its opposed Mo moments are equal, as in an antiferromagnet, and it counts as ferrimagnetic only because no symmetry relates their sites.", "A U works against bonds between atoms of Mo or W, and favours moments in their place. In this crystal, atoms of Mo or W have moments, and their polyhedra share edges or faces. Not all such neighbours really bond. But if these do, their moments, their couplings and the gap may be false, and a form with shorter bonds may be more stable. An oxide may also seem much more stable than it is: of 36 with such moments, the U lowered the energy above the hull in 28, and by over 100 meV per atom in 11."]}, "run_times": {"this_property": ["HSE06 single point with band energies (46 atoms, 12 k-points, bands at 7 k-points, spin-polarised): 4.1 min on 16 vCPUs (Intel Xeon).", "PBEsol+U single point (46 atoms, 8 k-points, spin-polarised): 46 s on 4 vCPUs (Intel Xeon).", "HSE06 single point (46 atoms, 12 k-points, spin-polarised): 95 s on 16 vCPUs (Intel Xeon).", "r²SCAN+U single point with independent-particle optics (46 atoms, 80 k-points, 334 bands, k·p interpolation between the k-points, spin-polarised): 6.4 min on 16 vCPUs (Intel Xeon).", "r²SCAN+U single point with independent-particle optics (46 atoms, 80 k-points, 1 k-point for the optics, 119 empty bands, spin-polarised): 2.5 min on 16 vCPUs (Intel Xeon).", "Together these used 3.9 vCPU-hours."]}}